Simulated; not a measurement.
{"formula": "BaPb2S3", "space_group": "Immm", "property": "refractive index and optical absorption", "method": {"name": "r²SCAN with spin–orbit coupling, by independent particles, with the shift that would give HSE06's gap without the coupling, and without excitons, local fields or phonons", "program": "dft", "known_error": "In our tests it missed 15 measured gaps of compounds of Tl, Pb or Bi by 0.4 eV on average, mostly too low, and eight refractive indices were 4% too high."}, "notes": ["Each transition is smeared by 0.1 eV, which limits how well an onset is placed.", "The remaining notes are on the crystal's structure and ground state.", "Without spin–orbit coupling, the gap in r²SCAN+rVV10 of a compound of Pb, Bi or Po can be far wider than the real one, as it is in PbTe and Bi₂Te₃.", "With spin–orbit coupling a gap in r²SCAN+rVV10 is usually too narrow, so it needn't be nearer the real one than the gap without."], "structure": {"cell": {"a": 4.299, "b": 6.104, "c": 12.947}, "sites": [["Ba", "2a", 0, 0, 0], ["Pb", "4i", 0, 0, 0.3332], ["S", "2d", 0.5, 0, 0.5], ["S", "4j", 0.5, 0, 0.176]], "relaxed_in": "r²SCAN+rVV10", "starting_structure": "a calculated one from the Alexandria database"}, "values": {"refractive_index_at_long_wavelengths": 3.12, "electronic_permittivity": 9.71, "refractive_index_at_589_nm": 3.73, "refractive_index_at_589_nm_by_polarisation": {"along a": 3.68, "along b": 4.03, "along c": 3.58}, "birefringence_at_long_wavelengths": 0.265, "birefringence_at_589_nm": 0.444, "abbe_number": null, "onset_of_direct_absorption_at_1_per_μm_eV": 1.55, "onset_above_band_gap_eV": 0.06, "onset_of_direct_absorption_at_10_per_μm_eV": 1.96, "direct_absorption_at_589_nm_per_μm": 16, "efficiency_of_an_ideal_solar_cell_0.5_μm_thick_by_direct_absorption_percent": 29.6}, "ground_state": {"method": "r²SCAN+rVV10", "program": "dft", "energy_above_hull_meV_per_atom": 10, "magnetic_order": "none"}, "notes_on_the_results": {"notes": ["Every transition is moved up by 0.27 eV, which without the coupling would make the least direct gap 2.24 eV, as in HSE06. The coupling narrows r²SCAN's least direct gap by 0.75 eV, to 1.22 eV, which the shift makes 1.49 eV. It narrows r²SCAN's band gap by 0.68 eV, and the same change turns the 2.17 eV in HSE06 into 1.49 eV.", "Some polarisation reaches 1 per μm at 1.51 eV, and at 1.63 eV all of them do, a spread of 0.12 eV. By axis, it is first reached at 1.61 eV along a, 1.51 eV along b and 1.63 eV along c.", "Up to 8 eV, the mean ε₂, smoothed by 0.1 eV, has a peak of 16 at 3.2 eV.", "Light of 589 nm lies above the direct gap, so the index there is the real part of a complex one, which we haven't tested and which can change fast with the wavelength. The mean index doesn't rise from 656 nm to 486, where it is 3.90 and 3.69, so it has no Abbe number.", "Sunlight (AM1.5G) offers 29.5 mA/cm² above the band gap of 1.49 eV, of which a film 500 nm thick on a mirror, with no reflection at its front, absorbs 27.1. With only the radiative loss of a perfect absorber with that gap, a film's efficiency would be 29.6%.", "Without the coupling, by the same functional and shift, absorption would reach 1 per μm at 2.24 eV, which is 0.07 eV above its band gap of 2.17 eV; the spread between polarisations would be 0.33 eV; the index at 589 nm would be 3.48; a film's efficiency would be 16.9%."]}, "run_times": {"this_property": ["r²SCAN single point, 2 runs (6 atoms): 7 s (72 k-points) and 14 s (240 k-points) on 4 vCPUs (Intel Xeon).", "r²SCAN single point with band energies, 3 runs (6 atoms, 72 k-points): from 8 s (bands at 31 k-points) to 19 s (bands at 46 k-points) on 4 vCPUs (Intel Xeon), summing to 45 s.", "HSE06 single point with band energies (6 atoms, 72 k-points, bands at 5 k-points): 16 s on 16 vCPUs (Intel Xeon).", "r²SCAN+SOC single point with band energies (6 atoms, 72 k-points, with a search for the band edges over many further k-points): 12 s on 16 vCPUs (Intel Xeon).", "r²SCAN+SOC single point with independent-particle optics (6 atoms, 135 k-points, 8,640-point k-mesh for the optics, 128 bands): 6.5 min on 16 vCPUs (Intel Xeon).", "r²SCAN single point with independent-particle optics (6 atoms, 135 k-points, 8,640-point k-mesh for the optics, 64 bands): 59 s on 16 vCPUs (Intel Xeon).", "r²SCAN single point with independent-particle optics (6 atoms, 120 k-points, 60-point k-mesh for the optics, 64 bands, k·p interpolation between the k-points): 21 s on 4 vCPUs (Intel Xeon).", "Together these used 2.2 vCPU-hours."]}}